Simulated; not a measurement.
{"formula": "C12H12O6P2Pb", "space_group": "C2/c", "property": "Bader charges", "method": {"name": "r²SCAN+rVV10, with Bader's analysis of the density", "program": "our DFT code", "known_error": "In our tests on over 100 crystals, our DFT code's and VASP's mean charges of an element differed by 0.01 e in the median, and by about 0.3 e at most, in perchlorates, where our DFT code's match a calculation with all the electrons."}, "notes": ["Sites are numbered by element in the order of the structure's list, and are given only where an element's atoms differ by 0.05 e or more.", "A Bader charge is not an oxidation state: in a salt it's usually smaller, and in an alloy it also counts how the atoms share the space.", "Our own script averages the atoms' charges, and gives any maximum of the density on a bond between two like atoms of a non-metal or metalloid to those atoms.", "The values leave out spin–orbit coupling.", "The remaining notes are on the crystal's structure and ground state.", "The gap in r²SCAN+rVV10 is typically 20 to 30% too narrow, by our tests."], "values": {"mean_charges_e": {"Pb": 1.57, "H": 0.17, "C": -0.15, "P": 3.68, "O": -1.52}, "charges_of_unlike_sites_e": {"H1": 0.68, "H2": 0.1, "H3": 0.07, "H4": 0.06, "H5": 0.04, "H6": 0.05, "C1": -0.7, "C2": -0.04, "C3": -0.04, "C4": -0.04, "C5": -0.05, "C6": -0.06, "O1": -1.53, "O2": -1.53, "O3": -1.48}, "mean_basin_volumes_Å3": {"Pb": 21.3, "H": 5.8, "C": 12.1, "P": 3.5, "O": 16.8}}, "structure": {"cell": {"a": 31.244, "b": 5.463, "c": 8.229, "beta": 101.05}, "sites": [["Pb", "4e", 0, 0.079, 0.25], ["H", "8f", 0.0579, 0.3406, 0.5635], ["H", "8f", 0.1121, 0.0323, 0.6496], ["H", "8f", 0.1441, 0.393, 0.3927], ["H", "8f", 0.1899, 0.0875, 0.7738], ["H", "8f", 0.2218, 0.4499, 0.5145], ["H", "8f", 0.2452, 0.2027, 0.2057], ["C", "8f", 0.123, 0.2887, 0.0117], ["C", "8f", 0.1363, 0.0932, 0.1189], ["C", "8f", 0.1541, 0.4534, 0.9747], ["C", "8f", 0.1802, 0.063, 0.1888], ["C", "8f", 0.1979, 0.4219, 0.0441], ["C", "8f", 0.211, 0.2268, 0.1513], ["P", "8f", 0.0664, 0.3303, 0.9231], ["O", "8f", 0.0391, 0.1713, 0.0136], ["O", "8f", 0.0568, 0.2737, 0.7395], ["O", "8f", 0.0575, 0.3869, 0.4432]], "relaxed_in": "r²SCAN+rVV10", "starting_structure": "a measured one from the Crystallography Open Database"}, "ground_state": {"method": "r²SCAN+rVV10", "program": "our DFT code", "energy_above_hull_meV_per_atom": 120, "magnetic_order": "none"}, "run_times": {"this_property": ["Our DFT code, r²SCAN+rVV10 single point with Bader charges (66 atoms, 64 k-points): 46 s on 16 vCPUs (AMD EPYC)."]}}